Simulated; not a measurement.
{"material": "amorphous SiO₂/largely crystalline HfO₂ with an oxide layer of 50% Mg and 50% W, at 3.6×10¹⁴ cations/cm²", "family": "thinner and thicker dipole layers between amorphous silica and largely crystalline hafnia", "design": {"dopant": "Mg", "codopant": "W", "share": 50, "cations": 4}, "added_cations_1e14_per_cm2": {"Mg": 1.81, "W": 1.81}, "method": "Learned potentials made this structure. NEP89 quenched the two films, and PET-MAD relaxed them, and then, with every mass set to 25 u, melted the middle of the stack at 5000 K, held it at 3200 K for 4.5 ps, cooled it to 1400 K in 9 ps and then to 100 K, and relaxed it. r²SCAN at 500 eV (PAW, Γ point, dipole correction) then relaxed it for up to 12 steps, towards 0.12 eV/Å. Atoms tagged 0 stayed where the potentials put them, and those tagged 2 moved as one body. The undoped stacks' and crystalline oxides' values were calculated beforehand in the DFT code, with the same PAW files. A threshold shift is the vacuum step of a blank, which is the same stack with a layer of HfO₂, less this stack's. The blank's layer has as many cations as this one. What HSE06 adds to the blank is taken from a blank with eight. No cell was tested for whether bonds still join the silica to the hafnia.", "check_against_measurements": "At this dose the method failed its check. With La, Al and Y, mean shifts from the blank were 0.165 V off, where predicting no shift gives 0.166, though the three came out in the measured order. From the stack with no layer, which wasn't the check's zero, they were 0.05 V off. The measured values were interpolated or scaled from other doses, and the other elements and quantities are unchecked at this one. Measured with Mg alone, in other stacks: −0.2 V (Ritzenthaler et al., ICICDT 2015) and −0.5 V (Sato et al., VLSI Symposium 2008), both at unknown doses. No measured shift was compared for W.", "limits": "There is no silicon channel, gate metal or fixed charge, and the layer was put at the interface by hand. The potentials have no explicit long-range electrostatics. PET-MAD's energies favour large dipoles more than r²SCAN's do, so it probably exaggerates differences between layers. The slab's free faces can set its gap. The melt's height is fixed by an assumed volume for each oxide, which the added thickness mostly repeats.", "note": "This is one small glass. Its step scatters from glass to glass by 0.6 to 1.2 V, depending on the layer, so only the mean of many is a prediction. A state's shares are as the DFT code divides it among the atoms, and another division would give other shares.", "zero_of_the_shifts": "The blank only adds HfO₂ to HfO₂, which should shift nothing, yet its vacuum step lies 0.21 ± 0.05 V from that of the stack with no layer, for an unknown cause. So the zero of these shifts is unsure by about that much, and those from the blank were mostly more negative than the measured ones.", "threshold_shift_of_all_cells_V": {"mean": -0.209, "standard_error": 0.069, "cells": 128, "mean_from_the_stack_with_no_layer": 0.004}, "r2SCAN": {"vacuum_step_hafnia_less_silica_eV": -1.783, "slab_gap_eV": 2.17, "highest_filled_state_shares": {"Si": 0.04, "O": 0.94, "Hf": 0.0, "W": 0.0, "Mg": 0.02}, "lowest_empty_state_shares": {"Si": 0.02, "O": 0.36, "Hf": 0.03, "W": 0.59, "Mg": 0.0}, "threshold_shift_V": -0.08, "largest_force_left_eV_per_angstrom": 0.112, "dopants": {"Mg": {"effective_coordination_number": 3.56, "oxygen_bond_angstrom": 1.971, "share_of_its_oxygens_on_Si": 0.75, "share_of_its_oxygens_on_Hf": 0.88}, "W": {"effective_coordination_number": 4.56, "oxygen_bond_angstrom": 1.832, "share_of_its_oxygens_on_Si": 0.2, "share_of_its_oxygens_on_Hf": 0.7}}, "Si_O_Si_bridges": 41, "oxygens_on_one_Si": 14, "O_O_bonds": 0}, "structure_from_the_learned_potentials": {"cell_angstrom": [10.5, 10.5, 28.0], "elements": "Si O Si O O O O O O Si O O O O Si Si O Si O Si O O O O Si O Si Si O O Si O O Si Si Si O O O Si O Si O O O Si Si Si Si O O O O O O O O O O O Si Si O O Si O O Si O O O O Hf O O O O O O O O O O O Hf Hf Hf O Hf O O O O O Hf Hf O O Hf O Hf O O O Hf O O O O Hf Hf O O Hf O O O O Hf Hf O O Hf Hf O O Hf O O Hf O O O Hf Hf O O O Hf O Hf O Hf O O O W Mg O O O O Mg O O W", "tags": "111010101100101011100001100001100000100110101101111001101110001000011100111121222112111212221112212122221211222122212111211211122111122112212222111111111111", "positions_angstrom": [[6.869, 8.769, 10.792], [10.134, 0.938, 9.981], [2.384, 8.614, 11.45], [9.895, 1.526, 6.168], [6.019, 3.866, 12.276], [2.95, 8.216, 5.446], [1.118, 9.616, 11.867], [3.954, 6.67, 8.871], [0.115, 1.898, 12.713], [1.664, 2.231, 12.306], [7.539, 0.433, 5.4], [5.524, 9.154, 5.371], [1.731, 7.127, 11.433], [8.316, 4.594, 7.812], [2.598, 7.559, 15.366], [4.426, 3.384, 8.694], [6.148, 1.357, 11.704], [7.242, 4.343, 8.994], [1.817, 2.152, 10.69], [0.412, 2.685, 6.711], [1.203, 8.597, 7.358], [1.874, 0.763, 8.336], [1.94, 2.366, 6.295], [7.403, 5.602, 10.005], [8.304, 6.11, 11.236], [10.326, 4.081, 6.146], [7.068, 9.426, 5.841], [8.041, 10.284, 8.441], [0.317, 2.795, 8.34], [5.714, 8.224, 9.837], [6.036, 2.803, 11.053], [9.375, 7.399, 7.392], [2.1, 6.208, 6.94], [9.219, 7.242, 5.774], [4.06, 9.236, 6.101], [2.875, 1.327, 7.146], [4.88, 2.894, 14.991], [3.12, 4.274, 8.366], [8.546, 5.795, 5.449], [7.038, 4.387, 13.402], [7.959, 7.687, 11.299], [1.636, 7.568, 6.168], [3.27, 8.79, 12.768], [5.764, 4.244, 8.341], [7.294, 3.075, 10.038], [6.738, 0.296, 12.763], [8.265, 1.59, 6.277], [4.28, 8.231, 9.104], [0.6, 6.689, 10.386], [4.642, 2.952, 10.246], [7.695, 9.94, 9.986], [0.289, 7.352, 5.241], [3.415, 0.221, 6.102], [9.88, 5.88, 11.017], [3.156, 8.918, 10.058], [9.588, 9.929, 8.105], [8.379, 0.402, 12.808], [6.271, 9.385, 12.145], [7.437, 8.408, 18.863], [7.849, 1.303, 7.856], [10.303, 8.498, 8.155], [2.657, 5.803, 8.415], [1.338, 5.772, 9.319], [7.112, 9.356, 7.473], [8.732, 4.411, 6.268], [4.313, 8.902, 7.652], [8.168, 8.371, 5.24], [0.888, 1.64, 9.369], [2.334, 3.478, 13.069], [0.008, 8.041, 9.688], [4.19, 2.051, 7.792], [7.878, 3.098, 5.775], [1.812, 9.738, 13.831], [7.75, 3.175, 14.254], [0.594, 6.538, 19.078], [3.01, 9.165, 15.538], [0.694, 4.358, 22.759], [6.527, 5.96, 16.845], [4.196, 4.358, 22.759], [0.695, 9.607, 22.76], [9.447, 1.949, 20.75], [10.482, 10.182, 14.481], [1.556, 3.732, 18.101], [7.696, 9.606, 22.759], [5.843, 2.04, 18.657], [3.014, 2.618, 14.795], [6.079, 7.061, 18.598], [4.197, 9.606, 22.759], [4.027, 10.058, 17.169], [5.946, 9.924, 20.94], [5.944, 1.951, 20.75], [9.447, 9.923, 20.939], [5.187, 8.077, 16.941], [1.273, 7.687, 14.437], [2.456, 7.096, 18.639], [2.445, 8.456, 22.33], [4.192, 7.166, 22.697], [9.1, 6.791, 17.073], [9.447, 3.207, 22.332], [2.496, 1.109, 13.377], [4.196, 5.791, 21.229], [7.698, 4.357, 22.76], [7.698, 7.165, 22.7], [4.197, 1.917, 22.706], [9.337, 7.88, 18.708], [2.446, 4.676, 20.941], [4.194, 0.629, 19.049], [9.99, 4.942, 15.806], [9.447, 4.671, 20.937], [5.946, 3.206, 22.333], [9.447, 8.456, 22.331], [7.689, 0.962, 19.088], [0.696, 7.165, 22.704], [4.197, 0.544, 21.234], [2.44, 7.202, 20.746], [4.219, 6.22, 19.064], [0.697, 1.916, 22.705], [4.258, 3.186, 18.707], [8.258, 4.832, 17.381], [2.602, 2.06, 18.649], [2.448, 1.954, 20.752], [5.705, 0.794, 17.014], [9.392, 0.997, 18.093], [2.446, 3.208, 22.334], [0.762, 1.091, 18.979], [2.953, 1.285, 16.672], [9.484, 1.297, 14.326], [5.947, 4.674, 20.941], [5.947, 7.2, 20.748], [6.547, 1.989, 15.593], [7.666, 5.687, 19.081], [9.568, 3.264, 17.678], [6.881, 3.267, 17.307], [7.697, 0.541, 21.232], [0.696, 5.793, 21.23], [0.552, 2.203, 15.576], [1.938, 6.845, 16.664], [7.696, 1.915, 22.702], [0.698, 0.544, 21.233], [6.203, 5.377, 14.405], [7.698, 5.791, 21.23], [9.449, 7.199, 20.748], [5.946, 8.456, 22.33], [2.447, 9.928, 20.942], [2.172, 4.239, 15.67], [2.909, 8.936, 18.329], [5.733, 6.886, 15.405], [0.02, 6.875, 15.747], [3.941, 6.795, 14.874], [6.721, 8.027, 14.642], [6.259, 0.542, 14.261], [8.084, 5.366, 12.659], [9.905, 0.096, 11.572], [8.546, 1.221, 16.137], [9.844, 9.57, 17.913], [0.641, 3.726, 16.533]]}, "structure_after_r2SCAN": {"cell_angstrom": [10.5, 10.5, 28.0], "elements": "Si O Si O O O O O O Si O O O O Si Si O Si O Si O O O O Si O Si Si O O Si O O Si Si Si O O O Si O Si O O O Si Si Si Si O O O O O O O O O O O Si Si O O Si O O Si O O O O Hf O O O O O O O O O O O Hf Hf Hf O Hf O O O O O Hf Hf O O Hf O Hf O O O Hf O O O O Hf Hf O O Hf O O O O Hf Hf O O Hf Hf O O Hf O O Hf O O O Hf Hf O O O Hf O Hf O Hf O O O W Mg O O O O Mg O O W", "tags": "111010101100101011100001100001100000100110101101111001101110001000011100111121222112111212221112212122221211222122212111211211122111122112212222111111111111", "positions_angstrom": [[6.812, 8.89, 10.822], [10.128, 0.95, 9.968], [2.307, 8.697, 11.464], [9.895, 1.526, 6.168], [5.895, 4.046, 12.283], [2.95, 8.216, 5.446], [1.043, 9.729, 11.867], [3.954, 6.67, 8.871], [0.056, 2.02, 12.705], [1.593, 2.405, 12.28], [7.539, 0.433, 5.4], [5.524, 9.154, 5.371], [1.646, 7.215, 11.523], [8.316, 4.594, 7.812], [2.475, 7.859, 15.398], [4.426, 3.384, 8.694], [6.117, 1.507, 11.783], [7.236, 4.402, 8.997], [1.784, 2.216, 10.682], [0.412, 2.685, 6.711], [1.203, 8.597, 7.358], [1.874, 0.763, 8.336], [1.94, 2.366, 6.295], [7.387, 5.712, 9.948], [8.261, 6.228, 11.197], [10.326, 4.081, 6.146], [7.068, 9.426, 5.841], [8.041, 10.284, 8.441], [0.317, 2.795, 8.34], [5.627, 8.323, 9.916], [5.993, 2.935, 11.1], [9.375, 7.399, 7.392], [2.1, 6.208, 6.94], [9.219, 7.242, 5.774], [4.06, 9.236, 6.101], [2.875, 1.327, 7.146], [4.755, 3.136, 14.971], [3.12, 4.274, 8.366], [8.546, 5.795, 5.449], [6.892, 4.634, 13.402], [7.927, 7.806, 11.269], [1.636, 7.568, 6.168], [3.212, 8.982, 12.755], [5.764, 4.244, 8.341], [7.276, 3.194, 10.115], [6.698, 0.438, 12.833], [8.265, 1.59, 6.277], [4.231, 8.245, 9.115], [0.589, 6.726, 10.416], [4.617, 2.988, 10.254], [7.635, 10.034, 9.987], [0.289, 7.352, 5.241], [3.415, 0.221, 6.102], [9.836, 5.936, 11.018], [3.06, 8.907, 10.04], [9.588, 9.929, 8.105], [8.337, 0.547, 12.877], [6.265, 9.522, 12.194], [7.229, 8.814, 18.85], [7.849, 1.303, 7.856], [10.303, 8.498, 8.155], [2.657, 5.803, 8.415], [1.379, 5.812, 9.382], [7.112, 9.356, 7.473], [8.732, 4.411, 6.268], [4.313, 8.902, 7.652], [8.168, 8.371, 5.24], [0.884, 1.648, 9.36], [2.194, 3.705, 13.01], [0.007, 8.06, 9.688], [4.19, 2.051, 7.792], [7.878, 3.098, 5.775], [1.761, 9.986, 13.783], [7.61, 3.463, 14.292], [0.401, 6.998, 19.117], [2.901, 9.469, 15.535], [0.495, 4.877, 22.792], [6.366, 6.293, 16.865], [3.996, 4.877, 22.792], [0.496, 10.126, 22.792], [9.248, 2.468, 20.783], [10.472, 10.427, 14.585], [1.383, 4.134, 18.039], [7.496, 10.125, 22.792], [5.66, 2.458, 18.662], [2.882, 2.933, 14.77], [5.894, 7.452, 18.598], [3.997, 10.125, 22.792], [3.844, 10.451, 17.168], [5.747, 10.443, 20.972], [5.744, 2.47, 20.783], [9.247, 10.442, 20.972], [5.015, 8.397, 16.927], [1.181, 7.965, 14.433], [2.268, 7.541, 18.68], [2.245, 8.975, 22.363], [3.993, 7.685, 22.73], [8.928, 7.203, 17.09], [9.247, 3.726, 22.365], [2.458, 1.352, 13.386], [3.997, 6.31, 21.262], [7.498, 4.876, 22.793], [7.499, 7.684, 22.733], [3.998, 2.436, 22.739], [9.132, 8.309, 18.722], [2.246, 5.195, 20.974], [3.996, 1.069, 19.072], [9.843, 5.368, 15.789], [9.247, 5.19, 20.97], [5.747, 3.725, 22.366], [9.247, 8.975, 22.364], [7.505, 1.415, 19.126], [0.496, 7.684, 22.736], [3.998, 1.063, 21.267], [2.24, 7.721, 20.779], [4.026, 6.681, 19.114], [0.497, 2.435, 22.738], [4.076, 3.608, 18.663], [8.113, 5.226, 17.41], [2.424, 2.486, 18.66], [2.248, 2.473, 20.784], [5.537, 1.15, 17.054], [9.217, 1.438, 18.142], [2.246, 3.727, 22.367], [0.574, 1.552, 19.024], [2.777, 1.65, 16.668], [9.425, 1.489, 14.367], [5.748, 5.193, 20.974], [5.747, 7.718, 20.78], [6.442, 2.27, 15.607], [7.503, 6.104, 19.101], [9.419, 3.656, 17.625], [6.741, 3.623, 17.304], [7.498, 1.06, 21.265], [0.496, 6.312, 21.263], [0.408, 2.59, 15.524], [1.784, 7.208, 16.708], [7.496, 2.434, 22.734], [0.498, 1.063, 21.266], [6.069, 5.675, 14.381], [7.499, 6.31, 21.263], [9.25, 7.718, 20.781], [5.746, 8.976, 22.362], [2.248, 10.447, 20.975], [2.048, 4.594, 15.598], [2.71, 9.374, 18.339], [5.598, 7.176, 15.403], [-0.152, 7.307, 15.753], [3.801, 7.076, 14.897], [6.606, 8.324, 14.678], [6.218, 0.757, 14.323], [7.968, 5.549, 12.635], [9.829, 0.24, 11.601], [8.442, 1.534, 16.159], [9.668, 10.005, 17.982], [0.501, 4.132, 16.453]]}, "run_times": ["melt and quench of 2 cells with the learned potential PET-MAD, 64 runs (156 atoms): 2,168 to 6,032 s each on 4 vCPUs (AMD EPYC, Intel Xeon).", "r²SCAN relaxation, 128 runs (156 atoms): 76 to 901 s each on 16 vCPUs (AMD EPYC, Intel Xeon).", "HSE06 single point, 4 runs (156 atoms): 387 to 695 s each on 16 vCPUs (AMD EPYC)."]}